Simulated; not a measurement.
{"formula": "GeSi3", "space_group": "P-4m2", "property": "a dopant's or impurity's charge states, levels and formation energy", "of": {"defect": "Ce on Ge's site"}, "series": ["Guests on Ge's site in GeSi3 (P-4m2)", "Ce on Ge's site in different crystals"], "results": {"r²SCAN": {"method": {"name": "r²SCAN supercell at one k-point, searched from several starting structures in PBEsol, corrected for its size, and set against HSE06's band edges, with the energies of the states that are stable or nearly so from a larger supercell of 96 atoms at four k-points", "program": "VASP 6.6.1 for the supercells and the alignment of the band edges, and our DFT code for the host's permittivities, gap in HSE06 and competing phases, with our own scripts for the search, the relaxations and the size correction", "known_error": "Levels of a 4f shell weren't checked against measurement. In r²SCAN, Eu's lay 1.1 and 2.9 eV nearer the valence band, in two crystals, than an empirical model of spectra puts them. For impurities of all sorts it missed our pass mark in Ge, since it lacked over a fifth of the levels and it often mistook the change from one guest to another: 29 levels were 24% of the gap off on average, and mostly too high. The tests of the method as it's run here weren't blind: the calculation, and our rules for which values count, were refined after results on those cases had been seen, though nothing was fitted to them. Formation energies were checked only for 8 interstitial 3d metals in Si, and were 0.43 eV (16%) from measured ones on average, and mostly too low.", "formation_energies": "They are VASP's, all lowered by 0.04 eV, which is our DFT code's difference from it on single points at a charge of +1, each with its own elements. That is because VASP's PAW files here are lighter."}, "values": {"host_band_gap_in_HSE06_eV": 0.92, "stable_charges": [1, 0, -1], "transition_levels": [{"charges": "+1/0", "above_valence_band_eV": 0.47, "below_conduction_band_eV": 0.45}, {"charges": "0/-1", "above_valence_band_eV": 0.55, "below_conduction_band_eV": 0.37}], "formation_energy_with_fermi_level_at_valence_band_top_eV": {"+1": 1.99, "0": 2.46, "-1": 3.02, "-2": 4.52}, "formation_energy_with_fermi_level_in_mid_gap_eV": 2.45, "growth_for_these_energies": {"chemical_potentials_from_elements_at_0_K_eV": {"Ce": 0.0, "Ge": 0.0}}, "unpaired_electrons": {"+1": 1, "0": null, "-1": 1}, "capture_of_a_carrier": {"check_of_the_relaxation_energy": {"method": "r²SCAN in VASP, on its own structures, corrected for each cell's size", "in_the_first_supercell_at_one_k_point_eV": 0.19, "in_96_atoms_with_four_k_points_eV": 0.21}, "charge_before": 0, "captures": "hole", "zero_phonon_line_eV": 0.47, "relaxation_energy_eV": 0.19, "mean_phonon_energy_meV": 19, "huang_rhys_factor": 9.9, "classical_barrier_to_nonradiative_capture_eV": 0.1, "emission_peak_if_radiative_eV": 0.28, "emission_width_at_300_K_eV": 0.24}}, "bader_charges": {"method": "Bader's partition of r²SCAN's density in our DFT code, on VASP's structures and spins, in units of e. They are usually much smaller than formal charges.", "doubt": "For this defect, or for many in silicon, our DFT code warned of the partition, or left some electrons in basins without a nucleus. So all these charges may be far off.", "by_the_cell's_charge": {"+1": {"guest": 1.36, "atom_that_it_replaces": -0.37, "nearest_neighbours": [{"element": "Si", "count": 5, "mean_charge": -0.14, "in_the_perfect_crystal": 0.14}]}, "0": {"guest": 1.42, "atom_that_it_replaces": -0.37, "nearest_neighbours": [{"element": "Si", "count": 6, "mean_charge": -0.14, "in_the_perfect_crystal": 0.12}]}, "−1": {"guest": 1.45, "atom_that_it_replaces": -0.37, "nearest_neighbours": [{"element": "Ge", "count": 1, "mean_charge": -0.57, "in_the_perfect_crystal": -0.37}, {"element": "Si", "count": 6, "mean_charge": -0.15, "in_the_perfect_crystal": 0.12}]}}}, "second_code": {"method": "Our DFT code repeated the stable states in r²SCAN as single points on VASP's structures and spins, with its own PAW files and its own energies of the elements. It then searched each for a lower electronic state, with the spin free and the atoms held. The structures, the band edges, any change in a larger supercell and any hydrogen-like estimate are taken from the first calculation, so those aren't checked.", "levels_above_valence_band": {"(+1/0)": {"VASP_eV": 0.47, "dft_eV": 0.48, "difference_as_percent_of_the_gap": 1.3}, "(0/−1)": {"VASP_eV": 0.55, "dft_eV": 0.56, "difference_as_percent_of_the_gap": 0.3}}, "formation_energy_from_the_elements_in_mid_gap": {"VASP_eV": 2.5, "dft_eV": 2.45, "difference_as_percent": -1.8}, "search_by_charge": {"+1": "It found no state more than 0.05 eV lower.", "0": "It found no state more than 0.05 eV lower.", "−1": "It found no state more than 0.05 eV lower."}}}, "HSE06": {"method": {"name": "HSE06 supercell at one k-point, with the atoms relaxed from where r²SCAN left them after a search in PBEsol, and corrected for its size, with r²SCAN's changes of energy in a larger supercell of 96 atoms at four k-points", "program": "Our DFT code, after the semilocal runs in VASP 6.6.1, with our own scripts for the search, the relaxations and the size correction", "known_error": "Levels of a 4f shell weren't checked against measurement. In r²SCAN, Eu's lay 1.1 and 2.9 eV nearer the valence band, in two crystals, than an empirical model of spectra puts them. For impurities of all sorts it missed our pass mark in Ge, since it lacked over a fifth of the levels and it often mistook the change from one guest to another: 30 levels were 24% of the gap off on average, and mostly too high. The tests of the method as it's run here weren't blind: the calculation, and our rules for which values count, were refined after results on those cases had been seen, though nothing was fitted to them."}, "values": {"host_band_gap_eV": 0.91, "stable_charges": [1, 0, -1], "transition_levels": [{"charges": "+1/0", "above_valence_band_eV": 0.39, "below_conduction_band_eV": 0.53}, {"charges": "0/-1", "above_valence_band_eV": 0.49, "below_conduction_band_eV": 0.42}], "capture_of_a_carrier": {"check_of_the_relaxation_energy": {"method": "r²SCAN in VASP, on its own structures, corrected for each cell's size", "in_the_first_supercell_at_one_k_point_eV": 0.15, "in_96_atoms_with_four_k_points_eV": 0.14}, "charge_before": -1, "captures": "hole", "zero_phonon_line_eV": 0.49, "relaxation_energy_eV": 0.16, "mean_phonon_energy_meV": 26, "huang_rhys_factor": 6.3, "classical_barrier_to_nonradiative_capture_eV": 0.16, "emission_peak_if_radiative_eV": 0.33, "emission_width_at_300_K_eV": 0.22}}, "second_code": {"method": "For a random sample, VASP repeated this study in HSE06 with its own PAW files, from the same structures of r²SCAN's, which it relaxed. It shares the host's gap, the step from the supercell's k-point to the valence-band top, the permittivity and r²SCAN's changes in a larger supercell. It tried only the spins that r²SCAN had, and made no search for a lower state.", "levels_above_valence_band": {"(+1/0)": {"dft_eV": 0.39, "VASP_eV": 0.4, "difference_as_percent_of_the_gap": 1.0}, "(0/−1)": {"dft_eV": 0.49, "VASP_eV": 0.5, "difference_as_percent_of_the_gap": 1.3}}, "formation_energy_from_the_elements_in_mid_gap": {"dft_eV": 1.8, "VASP_eV": 1.77, "difference_as_percent": -1.4}}}, "DD-RSH-CAM": {"method": {"name": "DD-RSH-CAM supercell at one k-point, with the atoms relaxed from where r²SCAN left them after a search in PBEsol, and corrected for its size, with r²SCAN's changes of energy in a larger supercell of 96 atoms at four k-points", "program": "Our DFT code, after the semilocal runs in VASP 6.6.1, with our own scripts for the search, the relaxations and the size correction", "known_error": "Levels of a 4f shell weren't checked against measurement. In r²SCAN, Eu's lay 1.1 and 2.9 eV nearer the valence band, in two crystals, than an empirical model of spectra puts them. For impurities of all sorts it missed our pass mark in Ge, since it lacked over a fifth of the levels and it often mistook the change from one guest to another: 30 levels were 23% of the gap off on average, and mostly too high. The tests of the method as it's run here weren't blind: the calculation, and our rules for which values count, were refined after results on those cases had been seen, though nothing was fitted to them."}, "values": {"host_band_gap_eV": 0.86, "stable_charges": [1, 0, -1], "transition_levels": [{"charges": "+1/0", "above_valence_band_eV": 0.35, "below_conduction_band_eV": 0.52}, {"charges": "0/-1", "above_valence_band_eV": 0.5, "below_conduction_band_eV": 0.37}], "capture_of_a_carrier": {"check_of_the_relaxation_energy": {"method": "r²SCAN in VASP, on its own structures, corrected for each cell's size", "in_the_first_supercell_at_one_k_point_eV": 0.15, "in_96_atoms_with_four_k_points_eV": 0.14}, "charge_before": -1, "captures": "hole", "zero_phonon_line_eV": 0.5, "relaxation_energy_eV": 0.16, "mean_phonon_energy_meV": 26, "huang_rhys_factor": 6.4, "classical_barrier_to_nonradiative_capture_eV": 0.17, "emission_peak_if_radiative_eV": 0.33, "emission_width_at_300_K_eV": 0.22}}, "second_code": {"method": "For a random sample, VASP repeated this study in DD-RSH-CAM with its own PAW files, from the same structures of r²SCAN's, which it relaxed. It shares the host's gap, the step from the supercell's k-point to the valence-band top, the permittivity and r²SCAN's changes in a larger supercell. It tried only the spins that r²SCAN had, and made no search for a lower state.", "levels_above_valence_band": {"(+1/0)": {"dft_eV": 0.35, "VASP_eV": 0.36, "difference_as_percent_of_the_gap": 1.2}, "(0/−1)": {"dft_eV": 0.5, "VASP_eV": 0.53, "difference_as_percent_of_the_gap": 3.7}}}}}, "formation_energy_from_the_elements_in_mid_gap": {"about": "The guest comes from its element at 0 K, and any atom that it replaces returns to its own, so no compound limits their chemical potentials. The Fermi level is in the middle of HSE06's gap, and each method has its own lowest charge there. The elements have r²SCAN's structures and magnetic orders in each method, but for weak moments and moves worth under 0.05 eV, and any change that r²SCAN found in a larger supercell is added in each. Unless it's noted otherwise, the r²SCAN and rev-vdW-DF2 values are VASP's, shifted by our DFT code's difference from it on single points in r²SCAN. The HSE06 value comes from the same code and supercells as its levels, with no dispersion forces. The rev-vdW-DF2 value comes from single points in VASP on r²SCAN's structures and spins, at each charge within 0.5 eV of the lowest in r²SCAN. HSE06's and rev-vdW-DF2's formation energies haven't been checked against measurements. The charge in mid-gap is +1 in r²SCAN, 0 in HSE06, 0 in rev-vdW-DF2. HSE06's value rests on elemental Ce, and a hybrid is poorly suited to a metal with partly filled d bands.", "r²SCAN": {"program": "VASP, shifted towards our DFT code", "charge": 1, "energy_eV": 2.45}, "HSE06": {"program": "our DFT code", "charge": 0, "energy_eV": 1.8, "by_charge_with_fermi_level_at_valence_band_top_eV": {"+1": 1.41, "0": 1.8, "−1": 2.29}}, "rev-vdW-DF2": {"program": "VASP, shifted towards our DFT code", "charge": 0, "energy_eV": 2.6}, "agreement": {"on_the_sign": "they agree", "spread_eV": 0.8, "spread_as_percent_of_the_mean_size": 35}}, "explaining_quantities": {"about": "These are for the first supercell, and the charges that came out stable, except those whose energy is only an estimate. Each functional relaxes from the last one's structure, and stops once it's predicted to gain under 8 meV more (16 in r²SCAN, after its first step), so distances may be a few hundredths of an Å off its own minimum, or still the last one's. One k-point can split bonds that should be equal, by as much as 6% for a soft centre in a narrow gap, and so a splitting of that size doesn't show a real distortion. A guest's move off its site may be false too. Orbitals are Kohn–Sham ones at the supercell's one k-point, which misses the band edges, and count from that functional's own valence-band top with no correction for the cell's charge, so they aren't transition levels. The nearest atoms needn't all be bonded.", "host_band_edges_on_r²SCAN's_structure_with_the_mean_potentials_aligned": {"r²SCAN": {"valence_band_top_eV": 0.0, "conduction_band_bottom_eV": 0.57}, "HSE06": {"valence_band_top_eV": -0.23, "conduction_band_bottom_eV": 0.69}}, "host_static_permittivity_in_r²SCAN_principal_values": [12.4, 12.4, 12.4], "r²SCAN": {"moments_and_shares": "within VASP's atomic spheres", "nearest_atoms_of_the_replaced_atom_Å": {"Si": [2.39, 2.39, 2.4, 2.4]}, "by_charge": {"+1": {"nearest_atoms_Å": {"Si": [2.72, 2.73, 2.96, 2.97, 3.29, 3.32, 3.33, 3.39]}, "guest_off_its_site_Å": 1.03, "largest_move_of_a_host_atom_Å": 0.83, "the_cell's_moment_μB": 1, "moment_on_the_guest_μB": 0.92, "highest_filled_orbital": {"eV": -0.15, "percent_on_the_guest": 83}, "lowest_empty_orbital": {"eV": 0.56, "percent_on_the_guest": 20}}, "0": {"is_settled": false, "nearest_atoms_Å": {"Si": [2.83, 2.94, 2.99, 3.14, 3.23]}, "guest_off_its_site_Å": 1.05, "largest_move_of_a_host_atom_Å": 1.27, "the_cell's_moment_μB": 2, "moment_on_the_guest_μB": 0.98, "highest_filled_orbital": {"eV": 0.28, "percent_on_the_guest": 76}, "lowest_empty_orbital": {"eV": 0.44, "percent_on_the_guest": 15}}, "-1": {"nearest_atoms_Å": {"Si": [2.8, 2.94, 2.94, 2.96, 3.12, 3.2], "Ge": [3.36]}, "guest_off_its_site_Å": 1.03, "largest_move_of_a_host_atom_Å": 1.49, "the_cell's_moment_μB": 1, "moment_on_the_guest_μB": 0.92, "highest_filled_orbital": {"eV": 0.21, "percent_on_the_guest": 87}, "lowest_empty_orbital": {"eV": 0.93, "percent_on_the_guest": 72}}}}, "HSE06": {"moments_and_shares": "Hirshfeld's and Voronoi's, in our DFT code", "nearest_atoms_of_the_replaced_atom_Å": {"Si": [2.39, 2.39, 2.4, 2.4]}, "by_charge": {"+1": {"nearest_atoms_Å": {"Si": [2.74, 2.75, 2.96, 2.97, 3.29, 3.32, 3.35, 3.39]}, "guest_off_its_site_Å": 1.01, "largest_move_of_a_host_atom_Å": 0.84, "the_cell's_moment_μB": 1, "moment_on_the_guest_μB": 1.0, "highest_filled_orbital": {"eV": -0.28, "percent_on_the_guest": 12}, "lowest_empty_orbital": {"eV": 0.87, "percent_on_the_guest": 7}}, "0": {"nearest_atoms_Å": {"Si": [2.78, 2.9, 2.94, 2.98, 3.17, 3.27]}, "guest_off_its_site_Å": 1.03, "largest_move_of_a_host_atom_Å": 1.29, "the_cell's_moment_μB": 2, "moment_on_the_guest_μB": 1.1, "highest_filled_orbital": {"eV": 0.15, "percent_on_the_guest": 7}, "lowest_empty_orbital": {"eV": 0.75, "percent_on_the_guest": 7}}, "-1": {"nearest_atoms_Å": {"Si": [2.8, 2.9, 2.95, 2.95, 3.12, 3.22], "Ge": [3.36]}, "guest_off_its_site_Å": 1.02, "largest_move_of_a_host_atom_Å": 1.49, "the_cell's_moment_μB": 1, "moment_on_the_guest_μB": 1.01, "highest_filled_orbital": {"eV": 0.13, "percent_on_the_guest": 6}, "lowest_empty_orbital": {"eV": 1.35, "percent_on_the_guest": 16}}}}, "DD-RSH-CAM": {"moments_and_shares": "Hirshfeld's and Voronoi's, in our DFT code", "nearest_atoms_of_the_replaced_atom_Å": {"Si": [2.39, 2.39, 2.4, 2.4]}, "by_charge": {"+1": {"nearest_atoms_Å": {"Si": [2.75, 2.77, 2.97, 2.98, 3.28, 3.32, 3.34, 3.38]}, "guest_off_its_site_Å": 1.03, "largest_move_of_a_host_atom_Å": 0.86, "the_cell's_moment_μB": 1, "moment_on_the_guest_μB": 1.01, "highest_filled_orbital": {"eV": -0.27, "percent_on_the_guest": 12}, "lowest_empty_orbital": {"eV": 0.86, "percent_on_the_guest": 7}}, "0": {"nearest_atoms_Å": {"Si": [2.8, 2.92, 2.94, 2.99, 3.14, 3.27, 3.47]}, "guest_off_its_site_Å": 1.05, "largest_move_of_a_host_atom_Å": 1.31, "the_cell's_moment_μB": 2, "moment_on_the_guest_μB": 1.12, "highest_filled_orbital": {"eV": 0.14, "percent_on_the_guest": 7}, "lowest_empty_orbital": {"eV": 0.76, "percent_on_the_guest": 8}}, "-1": {"nearest_atoms_Å": {"Si": [2.91, 2.96, 2.98, 3.12, 3.22], "Ge": [3.38]}, "guest_off_its_site_Å": 1.02, "largest_move_of_a_host_atom_Å": 1.51, "the_cell's_moment_μB": 1, "moment_on_the_guest_μB": 1.02, "highest_filled_orbital": {"eV": 0.11, "percent_on_the_guest": 7}, "lowest_empty_orbital": {"eV": 1.28, "percent_on_the_guest": 15}}}}}, "structure": {"host": {"relaxed_in": "r²SCAN", "relaxed_by": "our DFT code", "cell": {"a": 3.886, "c": 5.493}, "sites": [["Ge", "1a", 0, 0, 0], ["Si", "1c", 0.5, 0.5, 0.5], ["Si", "2g", 0, 0.5, 0.2549]], "starting_structure": "an ordered model of a disordered alloy, made by putting other elements into a structure from the Materials Project or the Crystallography Open Database and relaxing it with the learned potential PET-OMat"}, "defect_in_r²SCAN": {"supercell_vectors_Å": [[-3.886, -7.771, -5.493], [3.886, -7.771, 5.493], [-7.771, 3.886, 5.493]], "the_16_nearest_atoms_from_the_guest_by_charge_Å": {"+1": [["Si", -0.02, 2.62, 0.75], ["Si", -0.04, -2.65, 0.65], ["Si", -1.78, -0.09, -2.36], ["Si", 1.76, -0.06, -2.39], ["Si", 1.98, 1.95, 1.77], ["Si", -2.02, 1.95, 1.78], ["Si", 1.95, -2.07, 1.74], ["Si", -2.02, -2.06, 1.77], ["Si", 1.89, -0.07, 3.03], ["Si", -1.92, -0.07, 3.06], ["Ge", 3.77, -0.05, -1.04], ["Ge", -3.83, -0.07, -1.08], ["Ge", 0.0, 3.91, -1.19], ["Ge", 0.02, -4.09, -1.16], ["Si", 3.86, 1.89, 0.35], ["Si", -3.92, 1.86, 0.36]], "0, not settled": [["Si", -0.09, -2.74, 0.56], ["Si", -0.08, 2.61, 1.11], ["Si", 1.72, -0.38, -2.36], ["Si", -1.88, -0.4, -2.29], ["Si", 1.94, 1.61, 1.86], ["Si", -2.12, 1.58, 1.85], ["Si", 1.86, -2.4, 1.81], ["Ge", -0.08, 3.41, -1.12], ["Si", -2.05, -2.4, 1.8], ["Si", 1.85, -0.42, 3.11], ["Si", -2.01, -0.42, 3.12], ["Ge", 3.7, -0.4, -0.96], ["Ge", -3.92, -0.4, -1.01], ["Si", 3.8, 1.55, 0.43], ["Si", -4.01, 1.52, 0.43], ["Si", 1.88, 1.51, -3.73]], "-1": [["Si", -0.07, -2.74, 0.58], ["Si", -0.06, 2.59, 1.39], ["Si", 1.76, -0.56, -2.28], ["Si", -1.89, -0.57, -2.21], ["Si", 1.94, 1.4, 2.0], ["Si", -2.09, 1.4, 1.98], ["Ge", -0.08, 3.22, -0.95], ["Si", 1.85, -2.6, 1.92], ["Si", 1.87, -0.62, 3.23], ["Si", -2.01, -2.59, 1.91], ["Si", -2.01, -0.61, 3.23], ["Ge", 3.73, -0.58, -0.84], ["Si", 3.79, 1.37, 0.55], ["Ge", -3.93, -0.59, -0.89], ["Si", -3.98, 1.34, 0.55], ["Si", 1.89, 1.34, -3.65]]}}}, "notes": {"on all the methods": ["Charges from +2 to −4 were calculated, in a supercell of 48 atoms whose images lie 10.3 Å apart. There, at one mean-value k-point, away from Γ, VASP relaxed 70 defect structures with PBEsol, and then, with r²SCAN, the best at each charge that the defect held. A relaxation stops, often at its first step in the second functional, once it is predicted to gain under 4 meV more in the first or 8 meV in the second (16 after its first step), and that gain is counted. One that runs out of steps may have up to 50 meV left. The size correction (after Kumagai and Oba) uses a static permittivity of 12.4. Of the structures in PBEsol, 36 began from random distortions, at charges of +1, 0 and −1. Where PBEsol left other forms near the best there, the lowest few were relaxed in r²SCAN too. Last, two in PBEsol began from the best structure of a nearby charge. That stage found no clearly lower state that is counted. Since the first supercell's size can decide between close structures, eight more of them, at charges of +1, 0 and −1, were relaxed in r²SCAN in a larger one too. No clearly lower state came of that.", "An electron that might trap itself beside it wasn't sought.", "Only the nearest neighbours are listed, so longer bonds may be left out.", "Every value leaves out spin–orbit coupling, which in r²SCAN narrows the host's gap by 0.04 eV (7%).", "The host was relaxed with its symmetry kept. On a coarser k-mesh that both codes took, VASP's gap with the supercell's PAW files differs from our DFT code's in HSE06 by +0.010 eV (+1.1%), and in DD-RSH-CAM by +0.031 eV (+3.5%).", "DD-RSH-CAM's share of exact exchange comes from the electronic permittivity in r²SCAN, and wasn't made self-consistent. Fitted to the screening in the random-phase approximation on r²SCAN's bands, its inverse range is 1.23 Å⁻¹.", "The search can still miss a lower structure. In 91 settled defects of a random sample, twelve further random starting structures at each charge that they held lowered the least energy at some Fermi level by over 0.1 eV in 11, in r²SCAN's first supercell. The median of those falls was 0.4 eV (17% of the gap), and the largest 1.9 eV. Counting unstable charges too, 27 of 424 states fell by over 0.1 eV. This record's values include no such further random structures.", "To scale any error here, 0.1 eV is 11% of this crystal's gap in HSE06. The tests and other runs of ours that the methods' notes cite mostly used earlier builds of the programs."], "on r²SCAN": ["Aligned by the mean electrostatic potential, HSE06's valence-band top lies 0.23 eV below r²SCAN's, and its conduction-band bottom 0.12 eV above r²SCAN's, whose gap is 0.57 eV with the supercell's settings. Unless it is said below, a deep level stays put while those edges move, so its depth changes by that edge's shift.", "With r²SCAN, VASP also relaxed the states that are stable or nearly so in a larger supercell, of 96 atoms whose images lie 13.5 Å apart, and corrected them likewise. That changed their energies by +0.33 eV at +1, +0.30 eV at 0 and +0.25 eV at −1. In that cell they and the perfect crystal were last relaxed with four k-points in place of one, which by itself changed their energies by up to 0.04 eV. The results include those changes, while the structures and the relaxation that follows a capture are the first cell's. Any other charge takes the change of the nearest one that was repeated. Counting from the valence-band top, the first cell alone gave (+1/0) at 0.50 eV; (0/−1) at 0.60 eV. A still larger cell might move the formation energy by up to as much again, either way.", "At a charge of −1, with one unpaired electron and 95% of the atoms' spin on one Ce, it has 6 Si at 2.80 to 3.20 Å and 1 Ge at 3.36 Å, where Ge had 4 Si at 2.39 Å, and lies 1.0 Å off the site, and one Si atom has moved 1.5 Å away from the defect's site. At a charge of +1, with one unpaired electron and 92% of the atoms' spin on one Ce, it has 5 Si at 2.72 to 3.29 Å, where Ge had 4 Si at 2.39 Å, and lies 1.0 Å off the site, and 2 Si atoms have moved 0.7 to 0.8 Å away from the defect's site.", "At a charge of 0 the defect can capture a hole from the valence-band top, which frees 0.47 eV. The atoms then move, by 5.4 amu^½ Å in mass-weighted distance, and give 0.19 eV to phonons, so the emission peaks at 0.28 eV. By the forces that set off that motion, the phonons' mean energy is 19 meV, and so the Huang–Rhys factor is 9.9. That makes the band 0.14 eV wide at half its height in the cold, and 0.24 eV at 300 K. The two states' parabolas cross 0.10 eV up, which is the classical barrier to capture without light. Any error in HSE06's gap passes into these energies. Stiff modes rule the phonons' mean energy, so the Huang–Rhys factor is a lower bound. This isn't the light of a transition within Ce's own d or f shells, which wasn't calculated. In our tests of an earlier version of this method in GaN, emission peaks were 0.15 to 0.9 eV too low, or 4 to 26% of its gap.", "Where Ce has a partly filled d or f shell, its levels are less sure, since r²SCAN misplaces such a shell. The spin isn't settled, since in the first supercell, with no unpaired electrons the charge of 0 lies only about 0.14 eV higher than with two. Spin–orbit coupling is left out, though it is strong in the f shell of Ce.", "These numbers aren't settled, and are only for information.", "With the Fermi level at the valence-band top, the formation energy is 6.33 eV at a charge of −3 and 8.34 eV at −4. By these runs those charges are never stable, and in a larger cell the defect may not keep them.", "The supercell's shape and volume were held, and the strain around this Ce reaches its images, so the formation energies may be too high or too low.", "The charge 0 is stable by only 0.04 eV, which is within this method's error, so it may not be stable at all.", "The formation energies count from the elements at 0 K, and not from a real growth, since a compound that limits that is held out so that predictions can be checked on it. So they don't tell how readily the defect forms, and may be below zero."], "on HSE06": ["Our DFT code then relaxed the perfect cell and nine of the defect's structures in HSE06, on the same lattice. The perfect cell's atoms hardly moved. The valence-band top and the gap of 0.91 eV are HSE06's by our DFT code for the crystal's own cell, whose atoms were relaxed likewise, but on a k-mesh and with its symmetry kept. That narrowed the gap by 0.01 eV.", "At each structure's end our DFT code searched for a lower electronic state, with the net spin free. The atoms were held in that search, so it can miss a state that is lower only once they have moved. For the states that count it found none more than 0.03 eV lower.", "With r²SCAN, VASP also relaxed the states that are stable or nearly so in a larger supercell, of 96 atoms whose images lie 13.5 Å apart, and corrected them likewise. That changed their energies by +0.33 eV at +1, +0.30 eV at 0 and +0.25 eV at −1. In that cell they and the perfect crystal were last relaxed with four k-points in place of one, which by itself changed their energies by up to 0.04 eV. HSE06 wasn't run in that cell, and its energies at those charges are given the same changes. Any other charge takes the change of the nearest one that was repeated.", "As the Fermi level rises through the gap, the defect's charge goes from +1 to 0, then −1. (+1/0) lies 0.39 eV above the valence-band top and 0.53 eV below the conduction-band bottom. (0/−1) lies 0.49 eV above the valence-band top and 0.42 eV below the conduction-band bottom.", "Counting from the valence-band top, the study from r²SCAN's energies, in HSE06's gap of 0.92 eV on r²SCAN's structure, has (+1/0) at 0.47 eV; (0/−1) at 0.55 eV.", "At a charge of 0, with two unpaired electrons and 55% of the atoms' spin on one Ce, it has 6 Si at 2.78 to 3.27 Å, where Ge had 4 Si at 2.39 Å, and lies 1.0 Å off the site, and one Si atom has moved 1.3 Å away from the defect's site. At a charge of +1, with one unpaired electron and 96% of the atoms' spin on one Ce, it has 6 Si at 2.74 to 3.32 Å, where Ge had 4 Si at 2.39 Å, and lies 1.0 Å off the site, and 2 Si atoms have moved 0.7 to 0.8 Å away from the defect's site. At a charge of −1, with one unpaired electron and 96% of the atoms' spin on one Ce, it has 6 Si at 2.80 to 3.22 Å and 1 Ge at 3.36 Å, where Ge had 4 Si at 2.39 Å, and lies 1.0 Å off the site, and one Si atom has moved 1.5 Å away from the defect's site.", "The defect's own relaxation in HSE06 gained 0.06 eV at +2, 0.01 eV at +1, 0.02 eV at 0, 0.02 eV at −1, 0.02 eV at −2, 0.02 eV at −3 and 0.02 eV at −4.", "At a charge of −1 the defect can capture a hole from the valence-band top, which frees 0.49 eV. The atoms then move, by 3.5 amu^½ Å in mass-weighted distance, and give 0.16 eV to phonons, so the emission peaks at 0.33 eV. By the forces that set off that motion, the phonons' mean energy is 26 meV, and so the Huang–Rhys factor is 6.3. That makes the band 0.15 eV wide at half its height in the cold, and 0.22 eV at 300 K. The two states' parabolas cross 0.16 eV up, which is the classical barrier to capture without light. Any error in HSE06's gap passes into these energies. Stiff modes rule the phonons' mean energy, so the Huang–Rhys factor is a lower bound. This isn't the light of a transition within Ce's own d or f shells, which wasn't calculated. This hybrid's light, as it's calculated here, wasn't checked against measurement.", "Where Ce has a partly filled d or f shell, its levels are less sure, since its starting structures and spins come from semilocal functionals, and a hybrid too can misplace such a shell. Spin–orbit coupling is left out, though it is strong in the f shell of Ce.", "The charge 0 is stable by only 0.05 eV, which is within this method's error, so it may not be stable at all."], "on DD-RSH-CAM": ["Our DFT code then relaxed the perfect cell and nine of the defect's structures in DD-RSH-CAM, on the same lattice. The perfect cell's atoms hardly moved. The valence-band top and the gap of 0.86 eV are DD-RSH-CAM's by our DFT code for the crystal's own cell, whose atoms were relaxed likewise, but on a k-mesh and with its symmetry kept. That narrowed the gap by 0.03 eV. DD-RSH-CAM's share of exact exchange falls from 100% at short range to 8% at long range, which is the inverse of the crystal's electronic permittivity, and is half way between at 0.4 Å.", "At each structure's end our DFT code searched for a lower electronic state, with the net spin free. The atoms were held in that search, so it can miss a state that is lower only once they have moved. For the states that count it found none more than 0.03 eV lower.", "With r²SCAN, VASP also relaxed the states that are stable or nearly so in a larger supercell, of 96 atoms whose images lie 13.5 Å apart, and corrected them likewise. That changed their energies by +0.33 eV at +1, +0.30 eV at 0 and +0.25 eV at −1. In that cell they and the perfect crystal were last relaxed with four k-points in place of one, which by itself changed their energies by up to 0.04 eV. DD-RSH-CAM wasn't run in that cell, and its energies at those charges are given the same changes. Any other charge takes the change of the nearest one that was repeated.", "As the Fermi level rises through the gap, the defect's charge goes from +1 to 0, then −1. (+1/0) lies 0.35 eV above the valence-band top and 0.52 eV below the conduction-band bottom. (0/−1) lies 0.50 eV above the valence-band top and 0.37 eV below the conduction-band bottom.", "Counting from the valence-band top, the study from r²SCAN's energies, in HSE06's gap of 0.9 eV, has (+1/0) at 0.47 eV; (0/−1) at 0.55 eV. That puts (+1/0) 0.45 eV and (0/−1) 0.37 eV below HSE06's conduction-band bottom.", "At a charge of 0, with two unpaired electrons and 56% of the atoms' spin on one Ce, it has 6 Si at 2.80 to 3.27 Å, where Ge had 4 Si at 2.39 Å, and lies 1.0 Å off the site, and one Si atom has moved 1.3 Å away from the defect's site. At a charge of +1, with one unpaired electron and 98% of the atoms' spin on one Ce, it has 7 Si at 2.75 to 3.34 Å, where Ge had 4 Si at 2.39 Å, and lies 1.0 Å off the site, and 2 Si atoms have moved 0.7 to 0.9 Å away from the defect's site.", "The defect's own relaxation in DD-RSH-CAM gained 0.06 eV at +2, 0.02 eV at +1, 0.04 eV at 0, 0.02 eV at −1, 0.03 eV at −2, 0.05 eV at −3 and 0.04 eV at −4.", "At a charge of −1 the defect can capture a hole from the valence-band top, which frees 0.50 eV. The atoms then move, by 3.4 amu^½ Å in mass-weighted distance, and give 0.16 eV to phonons, so the emission peaks at 0.33 eV. By the forces that set off that motion, the phonons' mean energy is 26 meV, and so the Huang–Rhys factor is 6.4. That makes the band 0.15 eV wide at half its height in the cold, and 0.22 eV at 300 K. The two states' parabolas cross 0.17 eV up, which is the classical barrier to capture without light. Any error in DD-RSH-CAM's gap passes into these energies. Stiff modes rule the phonons' mean energy, so the Huang–Rhys factor is a lower bound. This isn't the light of a transition within Ce's own d or f shells, which wasn't calculated. This hybrid's light, as it's calculated here, wasn't checked against measurement.", "Where Ce has a partly filled d or f shell, its levels are less sure, since its starting structures and spins come from semilocal functionals, and a hybrid too can misplace such a shell. Spin–orbit coupling is left out, though it is strong in the f shell of Ce.", "The charge 0 is stable by only 0.08 eV, which is within this method's error, so it may not be stable at all."]}, "run_times": ["HSE06 single point, with a search for lower states, in our DFT code, 2 runs (48 atoms): 65 to 902 s each on 8 vCPUs (AMD EPYC, Intel Xeon).", "HSE06 relaxation, with a search for lower states, in our DFT code, 10 runs (48 atoms): 29 to 1,565 s each on 8 vCPUs (AMD EPYC, Intel Xeon).", "HSE06 band edges of the host in our DFT code (4 atoms): 4 s on 16 vCPUs (AMD EPYC).", "HSE06 relaxation of the host's own cell in our DFT code (4 atoms): 11 s on 8 vCPUs (Intel Xeon).", "HSE06 band edges of the host in our DFT code (4 atoms): 14 s on 8 vCPUs (Intel Xeon).", "DD-RSH-CAM single point, with a search for lower states, in our DFT code, 2 runs (48 atoms): 68 to 1,270 s each on 8 vCPUs (AMD EPYC, Intel Xeon).", "DD-RSH-CAM relaxation, with a search for lower states, in our DFT code, 10 runs (48 atoms): 33 to 4,761 s each on 8 vCPUs (AMD EPYC, Intel Xeon).", "DD-RSH-CAM band edges of the host in our DFT code (4 atoms): 4 s on 16 vCPUs (AMD EPYC).", "DD-RSH-CAM relaxation of the host's own cell in our DFT code (4 atoms): 11 s on 8 vCPUs (AMD EPYC).", "DD-RSH-CAM band edges of the host in our DFT code (4 atoms): 12 s on 8 vCPUs (Intel Xeon).", "HSE06 single point of a reference in our DFT code, 2 runs (1 to 2 atoms): 15 to 16 s each on 8 vCPUs (AMD EPYC).", "r²SCAN single point, with a search for lower states, in our DFT code, 4 runs (48 atoms): 25 to 213 s each on 8 vCPUs (AMD EPYC, Intel Xeon).", "r²SCAN single point of a reference in our DFT code, 2 runs (1 to 2 atoms): 4 to 9 s each on 8 vCPUs (AMD EPYC, Intel Xeon)."]}